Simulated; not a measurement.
{"formula": "AgZrVO5", "space_group": "C2/c", "property": "Bader charges", "method": {"name": "r²SCAN, with Bader's analysis of the density", "program": "our DFT code", "known_error": "In our tests on over 100 crystals, our DFT code's and VASP's mean charges of an element differed by 0.01 e in the median, and by about 0.3 e at most, in perchlorates, where our DFT code's match a calculation with all the electrons."}, "notes": ["Sites are numbered by element in the order of the structure's list, and are given only where an element's atoms differ by 0.05 e or more.", "A Bader charge is not an oxidation state: in a salt it's usually smaller, and in an alloy it also counts how the atoms share the space.", "Our own script averages the atoms' charges, and gives any maximum of the density on a bond between two like atoms of a non-metal or metalloid to those atoms.", "The remaining notes are on the crystal's structure and ground state.", "r²SCAN puts Cu's and Ag's filled d levels too high, so such a compound's gap is typically 0.8 to 1.5 eV too narrow, and can close."], "values": {"mean_charges_e": {"Ag": 0.72, "Zr": 2.73, "V": 2.29, "O": -1.15}, "charges_of_unlike_sites_e": {"O1": -1.27, "O2": -1.11, "O3": -1.13}, "mean_basin_volumes_Å3": {"Ag": 20.4, "Zr": 10.1, "V": 7.5, "O": 15.5}}, "structure": {"cell": {"a": 7.407, "b": 8.914, "c": 7.714, "beta": 114.99}, "sites": [["Ag", "4e", 0, 0.3217, 0.25], ["Zr", "4a", 0, 0, 0], ["V", "4e", 0, 0.6652, 0.25], ["O", "4e", 0, 0.0725, 0.25], ["O", "8f", 0.0757, 0.2216, 0.6152], ["O", "8f", 0.1931, 0.4466, 0.8966]], "relaxed_in": "r²SCAN", "starting_structure": "a calculated one from the Alexandria database"}, "ground_state": {"method": "r²SCAN", "program": "our DFT code", "energy_above_hull_meV_per_atom": 37, "magnetic_order": "none"}, "run_times": {"this_property": ["Our DFT code, r²SCAN single point with Bader charges (16 atoms, 175 k-points): 10 s on 16 vCPUs (AMD EPYC)."]}}